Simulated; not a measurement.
{"formula": "MgAl2Cl8", "space_group": "C2/c", "property": "Seebeck coefficient against doping and temperature", "of": {"carriers": "electrons"}, "method": {"name": "Boltzmann equation at a constant relaxation time, on HSE06's bands with spin–orbit coupling, as our own script fitted them to its levels and r²SCAN's", "program": "The DFT code and BoltzTraP2 26.3.1", "known_error": "In our only tests with gaps over 1 eV in r²SCAN, on three oxides and TiCoSb, whose gaps reach 2.2 eV, it fell short of all 14 measured coefficients, typically by a third."}, "notes": ["BoltzTraP2 interpolated the bands from 114 k-points that symmetry leaves distinct, and misses further points near the edges by about 3 meV.", "Each mass is that of one parabolic band with as many electrons and the same conductivity or Seebeck coefficient.", "The values without an axis are for grains of all orientations side by side. In so low a symmetry the axes are the conductivity's principal ones, which are found anew at each doping and temperature.", "While one sign of carrier conducts, the coefficient depends on how the relaxation time changes with energy, and not on its length. The second set of values has scattering in proportion to the density of states, which in doped crystals missed measurements by more, nearly always falling short, and sometimes had the wrong sign.", "The highest power factor is sought among the dopings of 10¹⁷ to 10²¹ per cm³ that give the coefficient the carriers' own sign, and leave the Fermi level within 0.5 eV of the gap.", "Doping only moves the Fermi level in the static crystal's bands, which is crude at 10²¹ per cm³. Phonon drag and polarons are left out, and whether the crystal can be so doped or so heated isn't calculated.", "The remaining notes are on the crystal's structure and ground state.", "The gap of a halide in r²SCAN+rVV10 is typically 25 to 35% too narrow, by our tests."], "caution": "Some of these results are doubtful; see the notes after them.", "structure": {"cell": {"a": 16.918, "b": 7.57, "c": 11.626, "beta": 131.61}, "sites": [["Mg", "4e", 0, 0.012, 0.25], ["Al", "8f", 0.0896, 0.2556, 0.0349], ["Cl", "8f", 0.07, 0.2275, 0.6858], ["Cl", "8f", 0.0897, 0.2496, 0.2219], ["Cl", "8f", 0.1598, 0.0185, 0.0291], ["Cl", "8f", 0.1631, 0.4882, 0.0504]], "relaxed_in": "r²SCAN+rVV10", "starting_structure": "a calculated one from the Materials Project"}, "values": {"net_doping_per_cm3": [1e+18, 1e+19, 1e+20, 1e+21], "seebeck_coefficient_microvolt_per_K": {"300 K": [-392, -202, -63, null], "600 K": [-482, -287, -117, null], "900 K": [-536, -340, -158, null]}, "seebeck_coefficient_with_scattering_by_density_of_states_microvolt_per_K": {"300 K": [-342, -159, -37, null], "600 K": [-431, -238, -77, null], "900 K": [-482, -287, -110, null]}, "seebeck_coefficient_by_axis_microvolt_per_K": {"best conducting": {"300 K": [-392, -203, -64, null], "600 K": [-484, -289, -120, null], "900 K": [-539, -343, -161, null]}, "second": {"300 K": [-392, -202, -63, null], "600 K": [-483, -288, -117, null], "900 K": [-537, -341, -159, null]}, "third": {"300 K": [-390, -201, -61, null], "600 K": [-479, -284, -113, null], "900 K": [-530, -334, -150, null]}}, "conductivity_over_relaxation_time_1e18_per_ohm_m_s": {"300 K": [0.061, 0.61, 5.7, null], "600 K": [0.059, 0.58, 5.5, null], "900 K": [0.056, 0.56, 5.3, null]}, "conductivity_over_relaxation_time_by_axis_1e18_per_ohm_m_s": {"best conducting": {"300 K": [0.072, 0.72, 6.8, null], "600 K": [0.07, 0.7, 6.7, null], "900 K": [0.068, 0.67, 6.5, null]}, "second": {"300 K": [0.061, 0.61, 5.7, null], "600 K": [0.059, 0.59, 5.6, null], "900 K": [0.056, 0.56, 5.4, null]}, "third": {"300 K": [0.05, 0.5, 4.5, null], "600 K": [0.048, 0.47, 4.4, null], "900 K": [0.045, 0.44, 4.1, null]}}, "fermi_level_above_the_conduction_band_bottom_eV": {"300 K": [-0.05, 0.02, 0.16, null], "600 K": [-0.16, -0.03, 0.15, null], "900 K": [-0.29, -0.11, 0.12, null]}, "conductivity_mass_in_electron_masses": {"300 K": [0.46, 0.46, 0.5, null], "600 K": [0.48, 0.48, 0.51, null], "900 K": [0.5, 0.5, 0.53, null]}, "seebeck_mass_in_electron_masses": {"300 K": [0.45, 0.45, 0.46, null], "600 K": [0.46, 0.46, 0.47, null], "900 K": [0.46, 0.47, 0.47, null]}, "highest_power_factor_over_relaxation_time_1e10_W_per_m_K2_s": {"300 K": 2.8, "600 K": 7.7, "900 K": 13}, "doping_at_that_power_factor_per_cm3": {"300 K": 3e+19, "600 K": 7e+19, "900 K": 1e+20}, "seebeck_coefficient_at_that_power_factor_microvolt_per_K": {"300 K": -131, "600 K": -136, "900 K": -142}, "gap_of_these_bands_eV": 6.61}, "ground_state": {"method": "r²SCAN+rVV10", "program": "dft", "energy_above_hull_meV_per_atom": 20, "magnetic_order": "none"}, "notes_on_the_results": {"notes": ["The bands are r²SCAN's, corrected by a fit to HSE06's own levels at 36 k-points. Near the edges the fit misses a point that is left out of it by about 1 meV, on average.", "The bands have a gap of 6.61 eV, against a gap of 5.95 eV in r²SCAN with spin–orbit coupling.", "Within 0.3 eV of their bottom, the conduction bands have minima at Γ (one valley).", "A null Seebeck coefficient at one doping is where the Fermi level would lie over 0.5 eV beyond the gap, which wasn't calculated.", "The remaining notes are on the crystal's structure and ground state.", "Learned potentials relaxed some other structures of this formula and put them higher, and DFT didn't calculate them, so one may still be lower."]}, "run_times": {"this_property": ["r²SCAN single point (22 atoms, 18 k-points): 14 s on 4 vCPUs (AMD EPYC).", "r²SCAN single point (22 atoms, 75 k-points): 11 s on 16 vCPUs (AMD EPYC).", "r²SCAN single point with band energies, 3 runs (22 atoms, 18 k-points): from 10 s (bands at 20 k-points) to 11 s (bands at 47 k-points) on 16 vCPUs (AMD EPYC), summing to 31 s.", "r²SCAN+SOC single point with band energies, 5 runs (22 atoms, 18 k-points): from 18 s (bands at 4 k-points) to 2.6 min (bands at 74 k-points) on 16 vCPUs (Intel Xeon), summing to 5.7 min.", "Gaussian-process model of a hybrid's correction to the bands, 3 runs: 1 to 2 s each on 4 vCPUs (Intel Xeon), summing to 4 s.", "HSE06+SOC single point with band energies, 3 runs (22 atoms, 12 k-points, light settings): from 2.5 min to 3.7 min (both of those: bands at 9 k-points) on 32 vCPUs (Intel Xeon), summing to 9.3 min.", "BoltzTraP2, band interpolation and Boltzmann transport (22 atoms, 24 bands, 114 irreducible k-points): 5 s on 4 vCPUs (Intel Xeon).", "BoltzTraP2, band interpolation and search for valleys (22 atoms, 24 bands, 114 irreducible k-points): 3 s on 4 vCPUs (Intel Xeon).", "Together these used 6.7 vCPU-hours."]}}